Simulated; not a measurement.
{"formula": "Fe2CoPt8", "space_group": "C2/m", "property": "electric field gradients and quadrupole couplings", "method": {"name": "r²SCAN", "program": "dft", "known_error": "These runs use the DFT code's usual PAW data, as the ground state did."}, "notes": ["The gradients are for atoms at rest. Vzz is the tensor's principal value of largest size. A coupling is the size of eQVzz/h, for the isotope's tabulated quadrupole moment Q (Stone, IAEA, INDC(NDS)-0833, 2021). A site's number counts its element's sites in the structure's order.", "Spin–orbit coupling is left out, which can move the gradients at and beside Pt. In our tests it moved some heavy elements' by next to nothing, and Bi's in Bi₂Se₃ by over half.", "The gradients are those of the magnetic state, whose order, uneven filling of the orbitals or slight distortion can give a site a gradient or an asymmetry that the structure's symmetry forbids. Where it makes a site's atoms differ, the largest is given. An NQR line leaves out the hyperfine field of that order, which would split it.", "The remaining notes are on the crystal's structure and ground state.", "r²SCAN puts the magnetic metals Cr, Fe and Co too low in energy beside many of their compounds, so one that has been made can seem unstable, most of all where that element is among its competing phases.", "r²SCAN can give a metal moments that are too large, or that the real one lacks, and can choose the wrong order."], "caution": "Some of these results are doubtful; see the notes after them.", "values": {"sites": {"Fe": {"Vzz_1e21_V_per_m2": -0.68, "asymmetry": 0.61}, "Co": {"Vzz_1e21_V_per_m2": -3.78, "asymmetry": 0.26, "isotope": "59Co", "quadrupole_coupling_size_MHz": 38.4, "highest_NQR_line_MHz": 8.17}, "Pt1": {"Vzz_1e21_V_per_m2": 5.83, "asymmetry": 0.23, "Vzz_axis": "at 52° to its shortest bond (to Fe)"}, "Pt2": {"Vzz_1e21_V_per_m2": 1.48, "asymmetry": 0.79, "Vzz_axis": "along c"}, "Pt3": {"Vzz_1e21_V_per_m2": -7.69, "asymmetry": 0.82, "Vzz_axis": "at 47° to its shortest bond (to Pt)"}, "Pt4": {"Vzz_1e21_V_per_m2": -3.96, "asymmetry": 0.39, "Vzz_axis": "at 26° to its shortest bond (to Fe)"}}}, "structure": {"cell": {"a": 13.86, "b": 3.91, "c": 6.16, "beta": 106.22}, "sites": [["Fe", "4i", 0.2753, 0, 0.353], ["Co", "2a", 0, 0, 0], ["Pt", "4i", 0.0986, 0, 0.4543], ["Pt", "4i", 0.1804, 0, 0.9164], ["Pt", "4i", 0.3592, 0, 0.8054], ["Pt", "4i", 0.4542, 0, 0.2708]], "relaxed_in": "r²SCAN", "starting_structure": "a calculated one from the Alexandria database"}, "ground_state": {"method": "r²SCAN", "program": "dft", "energy_above_hull_meV_per_atom": 50, "magnetic_order": "ferromagnetic"}, "notes_on_the_results": {"notes": ["By Löwdin's projections in the DFT code, Pt1's d orbitals hold 9.03 electrons, and dxy + dx²−y² − (dxz + dyz)/2 − dz² is −0.04, with z along the axis of Vzz; Pt3's d orbitals hold 9.03 electrons, and dxy + dx²−y² − (dxz + dyz)/2 − dz² is +0.04, with z along the axis of Vzz; Pt4's d orbitals hold 9.02 electrons, and dxy + dx²−y² − (dxz + dyz)/2 − dz² is +0.01, with z along the axis of Vzz. These counts move charge from anions to cations, so they compare only between sites with like neighbours, and to about 0.03 electron. A positive imbalance makes Vzz more positive, but uneven p orbitals, which aren't counted, often outweigh it.", "The gradient at Pt1, Pt2, Pt3 and Pt4 is what is left of large parts that cancel.", "At Fe and Co, a coarser mesh of k-points may change the gradient by up to a quarter, or by 0.04 × 10²¹ V/m² where it is small.", "We haven't compared a gradient at Pt1, Pt2, Pt3 and Pt4 with measurement, so the known error doesn't cover it.", "Where the asymmetry is near 1, Vzz's sign and axis say little."]}, "run_times": {"this_property": ["r²SCAN single point with electric field gradients (11 atoms, 1,280 k-points, spin-polarised): 2.2 min on 16 vCPUs (Intel Xeon).", "r²SCAN single point with electric field gradients on a coarser k-mesh as a check (11 atoms, 600 k-points, spin-polarised): 2.2 min on 16 vCPUs (Intel Xeon).", "r²SCAN single point (11 atoms, 600 k-points, spin-polarised): 84 s on 16 vCPUs (AMD EPYC).", "Together these used 93 vCPU-minutes."]}}